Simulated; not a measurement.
{"formula": "NaCuRhCl6", "space_group": "C2/c", "property": "electric field gradients and quadrupole couplings", "method": {"name": "r²SCAN+U (U = 3 eV on Cu)", "program": "dft", "known_error": "In our tests on 74 crystals, none a known magnet or with a U, 83 quadrupole couplings lay typically 10% from the measured ones, but small ones can be far off, and in four salts with nearly degenerate d orbitals Fe's Mössbauer splittings were mostly 1.6 to 3 times too large."}, "notes": ["The gradients are for atoms at rest. Vzz is the tensor's principal value of largest size. A coupling is the size of eQVzz/h, for the isotope's tabulated quadrupole moment Q (Stone, IAEA, INDC(NDS)-0833, 2021). A site's number counts its element's sites in the structure's order.", "The gradients are those of the magnetic state, whose order, uneven filling of the orbitals or slight distortion can give a site a gradient or an asymmetry that the structure's symmetry forbids. Where it makes a site's atoms differ, the largest is given. An NQR line leaves out the hyperfine field of that order, which would split it.", "The remaining notes are on the crystal's structure and ground state.", "In our tests on five chlorides and bromides, the gap in r²SCAN with a U was up to 1.5 eV too narrow.", "r²SCAN+U can choose the wrong magnetic order, or give one to a crystal that really has none.", "Where Cu is beyond divalent, the gap and the moments can be false: r²SCAN with a U gave both to LaCuO₃, whose films are paramagnetic metals (Wang et al., arXiv:2504.07369, 2025).", "With a U, an order of the d orbitals can distort a crystal far more than it really does."], "caution": "Some of these results are doubtful; see the notes after them.", "values": {"sites": {"Na": {"Vzz_1e21_V_per_m2": -0.52, "asymmetry": 0.86, "isotope": "23Na", "quadrupole_coupling_size_MHz": 1.31, "highest_NQR_line_MHz": 0.73}, "Cu": {"Vzz_1e21_V_per_m2": 21.4, "asymmetry": 0.04, "Vzz_axis": "towards a neighbouring Cl", "isotope": "63Cu", "quadrupole_coupling_size_MHz": 114, "highest_NQR_line_MHz": 56.8}, "Rh": {"Vzz_1e21_V_per_m2": -2.05, "asymmetry": 0.06}, "Cl1": {"Vzz_1e21_V_per_m2": 18.4, "asymmetry": 0.71, "isotope": "35Cl", "quadrupole_coupling_size_MHz": 36.4, "highest_NQR_line_MHz": 19.6}, "Cl2": {"Vzz_1e21_V_per_m2": -17.6, "asymmetry": 0.54, "isotope": "35Cl", "quadrupole_coupling_size_MHz": 34.8, "highest_NQR_line_MHz": 18.2}, "Cl3": {"Vzz_1e21_V_per_m2": 16.7, "asymmetry": 0.78, "isotope": "35Cl", "quadrupole_coupling_size_MHz": 33.1, "highest_NQR_line_MHz": 18.1}}}, "structure": {"cell": {"a": 6.084, "b": 10.871, "c": 12.215, "beta": 91.14}, "sites": [["Na", "4a", 0, 0, 0], ["Cu", "4e", 0, 0.3283, 0.25], ["Rh", "4e", 0, 0.6649, 0.25], ["Cl", "8f", 0.1431, 0.4914, 0.6423], ["Cl", "8f", 0.1821, 0.1842, 0.6453], ["Cl", "8f", 0.1894, 0.1765, 0.1336]], "relaxed_in": "r²SCAN+U (U = 3 eV on Cu)", "starting_structure": "a calculated one from the Alexandria database"}, "ground_state": {"method": "r²SCAN+U", "program": "dft", "energy_above_hull_meV_per_atom": 34, "magnetic_order": "antiferromagnetic", "kind_of_order_is_decided_in_this_method": false}, "notes_on_the_results": {"notes": ["By Löwdin's projections, Cu's d orbitals hold 9.39 electrons, and dxy + dx²−y² − (dxz + dyz)/2 − dz² is +0.58, with z along the axis of Vzz. These counts move charge from anions to cations, so they compare only between sites with like neighbours, and to about 0.03 electron. A positive imbalance makes Vzz more positive, but uneven p orbitals, which aren't counted, often outweigh it.", "Where the asymmetry is near 1, Vzz's sign and axis say little.", "The remaining notes are on the crystal's structure and ground state.", "The crystal's relaxation began in space group P-31c with 18 atoms in the primitive cell, and didn't keep that symmetry.", "The magnetic order is undecided, since the lowest states are too close to rank with confidence.", "The gap depends on the order: in r²SCAN+U and on the same k-points, another state, with a net moment of 1.0 μB per formula unit, has a gap that is 0.06 eV narrower.", "The electrons with a U may settle in several states, and this is the lowest that a search found in this cell."]}, "run_times": {"this_property": ["r²SCAN+U single point with electric field gradients (18 atoms, 108 k-points, spin-polarised): 79 s on 16 vCPUs (Intel Xeon).", "r²SCAN+U single point (18 atoms, 108 k-points, spin-polarised): 36 s on 16 vCPUs (AMD EPYC).", "Together these used 31 vCPU-minutes."]}}